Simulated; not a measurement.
{"formula": "Bi2Fe4O9", "space_group": "Pbam", "property": "lattice thermal conductivity", "of": {"temperature_K": 300}, "method": {"name": "the phonons' Boltzmann equation with three-phonon, four-phonon and isotope scattering but none by spins, and wave-like tunnelling between branches, on forces from r²SCAN+U", "program": "The DFT code, phono3py 4.13 and FourPhonon 1.3, with our own scripts for the force constants", "known_error": "In our test of r²SCAN near 300 K on 44 crystals that are bonded in three dimensions, it lay typically 13% above single crystals' measured values and 50% above polycrystals', and one in ten was off by a factor of 2. None of those was a metal or a magnet, or held hydrogen."}, "notes": ["The conductivity is a mean over directions, for the perfect lattice as it is at 0 K, whether or not that survives to this temperature.", "The force constants were fitted to the forces in 24 randomly displaced supercells, with Born charges found by perturbation theory with PBEsol+U, on the crystal as relaxed in that.", "The strongest bonds set the cubic forces' share, which says little of a loosely held atom.", "The carriers' medians are weighted by the heat that each mode carries, and that of the free path needn't be the product of the other two. These medians follow whichever modes still carry the heat, so more scattering can raise them.", "Branches are counted from the lowest at each wavevector.", "The phonons' mesh has 175 wavevectors, and a listed mode's share of the heat is that of all its equivalent wavevectors together. The modes nearest Γ also stand for the longer waves that the mesh misses, so their shares, and those of the lowest frequencies, depend on the mesh.", "Tunnelling between branches is in the conductivity, and is left out of the shares of the heat and of the medians. Tunnelling isn't calculated again for any figure in grains, with one isotope or without four-phonon scattering.", "The grains' walls are taken to scatter every phonon.", "The heat capacity and the diffusivity too are the vibrations' alone.", "Wavevectors q are in the reciprocal axes of the conventional cell.", "The vibrations are calculated without spin–orbit coupling, which can shift them with such heavy atoms.", "The remaining notes are on the crystal's structure and ground state.", "A non-collinear magnetic order, of which none was calculated, may be lower.", "In our tests on oxides, the gap in r²SCAN with a U missed measured ones by 0.5 eV on average, and was about as often too wide as too narrow.", "r²SCAN+U can choose the wrong magnetic order, or give one to a crystal that really has none."], "caution": "Some of these results are doubtful; see the notes after them.", "structure": {"cell": {"a": 8.036, "b": 8.462, "c": 6.036}, "sites": [["Bi", "4g", 0.1796, 0.3245, 0], ["Fe", "4e", 0, 0, 0.2592], ["Fe", "4h", 0.1474, 0.6638, 0.5], ["O", "2d", 0, 0.5, 0.5], ["O", "4g", 0.1503, 0.0692, 0], ["O", "4h", 0.134, 0.0931, 0.5], ["O", "8i", 0.1304, 0.7938, 0.2415]], "relaxed_in": "r²SCAN+U (U = 2.5 eV on Fe)", "starting_structure": "a measured one from the Crystallography Open Database"}, "values": {"conductivity_W_per_m_K": 3.8, "conductivity_by_axis_W_per_m_K": null, "isotopically_pure_conductivity_W_per_m_K": 3.8, "conductivity_in_100_nm_grains_W_per_m_K": 2.4, "lattice_thermal_diffusivity_mm2_per_s": 1.6, "isochoric_heat_capacity_MJ_per_m3_K": 2.39, "heat_carriers": {"median_free_path_nm": 73, "median_speed_km_per_s": 2.3, "median_lifetime_ps": 32, "percent_of_heat_capacity_that_carries_half_the_heat": 0.34}, "frequency_below_which_heat_is_carried_cm-1": {"50%": 37, "90%": 197}, "percent_of_heat_by_frequency_cm-1": {"0 to 50": 67, "50 to 100": 12, "100 to 150": 5, "150 to 200": 7, "200 to 250": 3, "250 to 300": 2, "300 to 350": 2, "over 350": 4}, "percent_of_heat_by_branch": {"1": 26, "2": 26, "3": 16, "4": 4, "5": 2, "6": 2, "7 to 90": 25}, "modes_that_carry_the_most_heat": [{"branch": 2, "at": "q = (0, 0, 1/7)", "equivalent_wavevectors": 2, "frequency_cm-1": 22, "speed_km_per_s": 2.7, "lifetime_ps": 120, "percent_of_heat": 5.5}, {"branch": 1, "at": "q = (0, 1/5, 0)", "equivalent_wavevectors": 2, "frequency_cm-1": 22, "speed_km_per_s": 2.7, "lifetime_ps": 110, "percent_of_heat": 4.9}, {"branch": 3, "at": "q = (1/5, 0, 0)", "equivalent_wavevectors": 2, "frequency_cm-1": 33, "speed_km_per_s": 3.7, "lifetime_ps": 49, "percent_of_heat": 4.5}, {"branch": 3, "at": "q = (0, 0, 1/7)", "equivalent_wavevectors": 2, "frequency_cm-1": 40, "speed_km_per_s": 4.2, "lifetime_ps": 38, "percent_of_heat": 4.0}, {"branch": 1, "at": "q = (1/5, 0, 1/7)", "equivalent_wavevectors": 4, "frequency_cm-1": 27, "speed_km_per_s": 2.2, "lifetime_ps": 72, "percent_of_heat": 3.9}, {"branch": 3, "at": "q = (0, 1/5, 0)", "equivalent_wavevectors": 2, "frequency_cm-1": 36, "speed_km_per_s": 4.2, "lifetime_ps": 35, "percent_of_heat": 3.8}, {"branch": 2, "at": "q = (0, 1/5, 0)", "equivalent_wavevectors": 2, "frequency_cm-1": 25, "speed_km_per_s": 3.1, "lifetime_ps": 65, "percent_of_heat": 3.8}, {"branch": 2, "at": "q = (0, 1/5, 1/7)", "equivalent_wavevectors": 4, "frequency_cm-1": 30, "speed_km_per_s": 2.5, "lifetime_ps": 55, "percent_of_heat": 3.6}], "heat_capacity_weighted_anharmonic_linewidth_percent_of_frequency": 2.9, "cubic_forces_at_classical_thermal_displacements_percent_of_harmonic": 17, "four_phonon_percent_of_heat_carrying_phonons_scattering": 12, "tunnelling_percent_of_conductivity": 12}, "ground_state": {"method": "r²SCAN+U", "program": "dft", "energy_above_hull_meV_per_atom": 0, "magnetic_order": "antiferromagnetic"}, "notes_on_the_results": {"notes": ["The values by direction aren't settled, since the mesh of phonons is too coarse for them.", "The forces are those of the antiferromagnetic state that was calculated, at 0 K. Its spins then have less symmetry than the crystal, so the fit averages the force constants over their domains, and misses the harmonic forces by 0.5%. Heat that the spins carry is left out, and so is their scattering of phonons. That scattering would lower the lattice's part, above all where the spins are disordered. In our test at 300 K, MnF₂, MnO and MnTe, and NiO and Fe₂O₃ with a U, came out at 0.7 to 1.4 times their measured conductivities, but Cr₂O₃ at 3.4 times.", "The conductivity would be 15% higher without four-phonon scattering, and unchanged in the relaxation-time approximation.", "Our own correction for the longest sound waves, which phono3py's mesh samples poorly, gives 19% of the conductivity.", "A separate calculation of its harmonic spectrum, by frozen waves, found no imaginary mode at its own wavevectors.", "The remaining notes are on the crystal's structure and ground state.", "In its magnetic order, a distortion shifts atoms by up to 0.01 Å, which is averaged out in the structure that is given."]}, "run_times": {"this_property": ["Drawing of randomly displaced supercells: 4 s on 4 vCPUs (Intel Xeon).", "r²SCAN+U single point, 21 runs (spin-polarised): from 47 s (180 atoms, 2 k-points) to 4.1 min (300 atoms, 2 k-points) on 16 vCPUs, summing to 40 min.", "r²SCAN+U single point, 5 runs (spin-polarised): from 4 s (240 atoms, 1 k-point) to 7 s (300 atoms, 2 k-points) on one H100 GPU, summing to 28 s.", "r²SCAN+U single point, 2 runs (180 atoms, 2 k-points, spin-polarised): 2.6 to 5.7 min each on 4 vCPUs.", "PBEsol+U single point, 2 runs (60 atoms, spin-polarised): 21 s (16 k-points) and 54 s (54 k-points) on 16 vCPUs (AMD EPYC).", "PBEsol+U relaxation (60 atoms, 16 k-points, spin-polarised, 6 steps): 48 s on 16 vCPUs (AMD EPYC).", "PBEsol+U single point with band energies, 2 runs (60 atoms, 54 k-points, spin-polarised): 90 s (bands at 26 k-points) and 1.9 min (bands at 40 k-points) on 16 vCPUs (AMD EPYC).", "PBEsol+U DFPT permittivity and Born charges with their ground state (60 atoms, 24 k-points, 96-point k-mesh for the field's response in a reduced basis, spin-polarised): 31 min on 32 vCPUs (Intel Xeon).", "phono3py and FourPhonon, phonon Boltzmann transport with three-phonon scattering and randomly sampled four-phonon processes, after a fit of force constants to given forces (30 atoms, 175 three-phonon q-points): 6.8 min on 16 vCPUs (AMD EPYC).", "Together these used 31 vCPU-hours and 28 s of an H100."]}}